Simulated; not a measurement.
{"formula": "Er3B5O12", "space_group": "Pmna", "property": "Bader charges", "method": {"name": "r²SCAN, with Bader's analysis of the density", "program": "our DFT code", "known_error": "In our tests on ten compounds of lanthanides with 4f in the core, our DFT code's charge on the lanthanide was 0.03 to 0.08 e higher than VASP's, and no other element's differed by more."}, "notes": ["Sites are numbered by element in the order of the structure's list, and are given only where an element's atoms differ by 0.05 e or more.", "A Bader charge is not an oxidation state: in a salt it's usually smaller, and in an alloy it also counts how the atoms share the space.", "Our own script averages the atoms' charges, and gives any maximum of the density on a bond between two like atoms of a non-metal or metalloid to those atoms.", "The remaining notes are on the crystal's structure and ground state.", "The measured crystal that matches it was made under high pressure, and may be only metastable at normal pressure.", "Er is calculated as trivalent, with its 4f electrons held in the core, so their moment and levels are left out. Its PAW file is pslibrary's, regenerated with an added f projector that was set by agreement with VASP.", "The gap in r²SCAN is usually too narrow, but the 4f levels that are left out, above all Pr's and Tb's, can really lie inside a wide gap, and make the real one narrower still."], "structure": {"cell": {"a": 12.783, "b": 4.592, "c": 12.456}, "sites": [["Er", "4e", 0.1324, 0, 0], ["Er", "8i", 0.1354, -0.0008, 0.3067], ["B", "4f", 0.3384, 0.5, 0], ["B", "4h", 0, 0.4565, 0.6256], ["B", "4h", 0, 0.4619, 0.8498], ["B", "8i", 0.2019, 0.469, 0.1511], ["O", "4g", 0.25, 0.3428, 0.25], ["O", "4h", 0, 0.242, 0.929], ["O", "4h", 0, 0.2417, 0.3611], ["O", "4h", 0, 0.3047, 0.7379], ["O", "8i", 0.0958, 0.335, 0.5738], ["O", "8i", 0.095, 0.3412, 0.1456], ["O", "8i", 0.2042, 0.2217, 0.8484], ["O", "8i", 0.2332, 0.3105, 0.4353]], "relaxed_in": "r²SCAN", "starting_structure": "a measured one from the Crystallography Open Database"}, "values": {"mean_charges_e": {"Er": 2.25, "B": 2.43, "O": -1.57}, "charges_of_unlike_sites_e": {"O1": -1.59, "O2": -1.53, "O3": -1.53, "O4": -1.56, "O5": -1.6, "O6": -1.61, "O7": -1.55, "O8": -1.59}, "mean_basin_volumes_Å3": {"Er": 12.0, "B": 1.2, "O": 11.7}}, "ground_state": {"method": "r²SCAN", "program": "our DFT code", "energy_above_hull_meV_per_atom": 10, "magnetic_order_without_4f_moments": "none"}, "run_times": {"this_property": ["Our DFT code, r²SCAN single point with Bader charges (80 atoms, 72 k-points): 79 s on 16 vCPUs (AMD EPYC)."]}}